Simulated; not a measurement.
{"formula": "TiCr5Ga2", "space_group": "P-4m2", "property": "phonon spectrum", "method": {"name": "harmonic phonons by finite displacements in r²SCAN", "program": "The DFT code for the forces and phonopy 4.13 for the interpolation, with our own scripts for the force constants and sums", "known_error": "In our tests on crystals that r²SCAN makes magnetic metals, the highest optical frequency at Γ, without any longitudinal shift, was typically 4% from the measured one and at worst 19% (12 crystals), but it gave a stable ferromagnet (hcp Co) a large imaginary mode in two programs."}, "notes": ["The force constants are from frozen waves at 6 distinct wavevectors, on a superlattice that is at least 9 Å across.", "Its magnetic state has less symmetry than its space group, as has any distortion that comes with it, which can split modes, and where it makes two kinds of one named point, the softer is listed.", "The electrons are smeared by 0.15 eV, which weakens any anomaly that comes from the Fermi surface.", "On a superlattice under 10 Å across the displacements may be off by 5% or more, since it has few of the long waves on which they rest.", "The sums over the modes are given whether or not the crystal survives to each temperature, and leave out anharmonicity, thermal expansion, the electrons' part and the spins' part.", "The forces are those of its calculated ferrimagnetic order at 0 K.", "The k-points can move a metal's low modes far: in our tests a denser mesh raised one by half in one metal, and made a large imaginary one real in another.", "An instability that the Fermi surface causes between the calculated wavevectors could be missed, as could a weak one to a uniform strain.", "The Debye temperature is that of a Debye spectrum with the same mean frequency, and can lie far from the usual one, which rests on the sound waves.", "The dispersion's lines are in the reciprocal axes of the conventional cell, and run from Γ up to the wave that doubles the primitive cell. A point with * is interpolated, which is least sure for the lowest branches, and can make a real mode imaginary. On a superlattice under 10 Å across, a low mode with * can be off by half or more, as one was in our test of HfVGe. The moments make some equivalent directions unlike. Each line is only one of those, and its indices don't say which.", "The remaining notes are on the crystal's structure and ground state.", "r²SCAN puts the magnetic metals Cr, Fe and Co too low in energy beside many of their compounds, so one that has been made can seem unstable, most of all where that element is among its competing phases.", "r²SCAN can give a metal moments that are too large, or that the real one lacks, and can choose the wrong order.", "r²SCAN's large moments on Cr made several metals' volumes over 5% too large in our tests."], "caution": "The crystal's structure or ground state is in some doubt; see the notes after the results.", "structure": {"cell": {"a": 4.893, "c": 4.815}, "sites": [["Ti", "1a", 0, 0, 0], ["Cr", "1d", 0, 0, 0.5], ["Cr", "4k", 0.2503, 0.5, 0.2484], ["Ga", "2g", 0, 0.5, 0.7438]], "relaxed_in": "r²SCAN", "starting_structure": "a calculated one from the Open Quantum Materials Database"}, "values": {"has_imaginary_modes": false, "highest_frequency_cm-1": 295, "optical_frequencies_at_gamma_cm-1": [126, 135, 136, 160, 170, 172, 173, 175, 188, 197, 206, 216, 221, 228, 228, 241, 246, 252, 256, 263, 293], "frequencies_at_zone_boundary_cm-1": {"Z": [91, 98, 102, 114, 143, 152, 163, 166, 171, 173, 182, 187, 187, 199, 203, 204, 216, 230, 232, 247, 257, 258, 264, 267], "X": [94, 97, 104, 107, 154, 157, 164, 172, 175, 179, 183, 184, 192, 194, 204, 215, 223, 228, 235, 241, 255, 258, 260, 294], "M": [108, 122, 135, 144, 152, 157, 160, 163, 165, 172, 194, 197, 200, 200, 213, 215, 216, 221, 225, 237, 241, 254, 257, 295], "R": [112, 118, 129, 136, 141, 154, 157, 159, 167, 176, 187, 195, 196, 205, 209, 210, 212, 224, 226, 233, 246, 247, 264, 268], "A": [134, 136, 149, 150, 150, 158, 162, 163, 166, 178, 190, 194, 197, 197, 200, 205, 215, 228, 232, 237, 239, 249, 257, 259]}, "dispersion_cm-1": {"(ζ, 0, 0)": {"ζ = 0": [0, 0, 0, 126, 135, 136, 160, 170, 172, 173, 175, 188, 197, 206, 216, 221, 228, 228, 241, 246, 252, 256, 263, 293], "ζ = 1/8*": [27, 30, 48, 126, 133, 138, 162, 170, 171, 174, 177, 189, 196, 206, 212, 220, 228, 231, 240, 246, 252, 256, 262, 293], "ζ = 1/4*": [52, 59, 94, 124, 126, 144, 164, 169, 173, 176, 182, 190, 197, 202, 207, 219, 225, 235, 237, 243, 253, 257, 260, 294], "ζ = 3/8*": [76, 84, 114, 118, 133, 153, 162, 170, 175, 180, 182, 188, 196, 198, 207, 215, 219, 232, 237, 240, 254, 257, 259, 294], "ζ = 1/2": [94, 97, 104, 107, 154, 157, 164, 172, 175, 179, 183, 184, 192, 194, 204, 215, 223, 228, 235, 241, 255, 258, 260, 294]}, "(ζ, ζ, 0)": {"ζ = 0": [0, 0, 0, 126, 135, 136, 160, 170, 172, 173, 175, 188, 197, 206, 216, 221, 228, 228, 241, 246, 252, 256, 263, 293], "ζ = 1/8*": [40, 45, 65, 125, 133, 139, 161, 168, 173, 174, 180, 191, 193, 206, 212, 223, 225, 231, 238, 247, 250, 255, 262, 294], "ζ = 1/4*": [77, 86, 117, 121, 138, 145, 158, 165, 172, 181, 184, 188, 196, 204, 208, 218, 222, 232, 234, 244, 245, 256, 258, 294], "ζ = 3/8*": [107, 111, 121, 142, 148, 153, 158, 164, 173, 176, 188, 191, 199, 203, 206, 214, 220, 226, 232, 239, 244, 254, 258, 295], "ζ = 1/2": [108, 122, 135, 144, 152, 157, 160, 163, 165, 172, 194, 197, 200, 200, 213, 215, 216, 221, 225, 237, 241, 254, 257, 295]}, "(0, 0, ζ)": {"ζ = 0": [0, 0, 0, 126, 135, 136, 160, 170, 172, 173, 175, 188, 197, 206, 216, 221, 228, 228, 241, 246, 252, 256, 263, 293], "ζ = 1/8*": [25, 31, 45, 126, 134, 138, 159, 171, 172, 175, 177, 186, 195, 209, 214, 218, 226, 231, 242, 245, 253, 257, 264, 287], "ζ = 1/4*": [50, 60, 88, 123, 128, 144, 156, 168, 174, 178, 180, 185, 193, 207, 210, 213, 222, 229, 243, 247, 256, 258, 264, 272], "ζ = 3/8*": [74, 85, 114, 120, 126, 150, 155, 165, 174, 176, 183, 189, 192, 198, 205, 208, 214, 230, 243, 245, 254, 260, 261, 268], "ζ = 1/2": [91, 98, 102, 114, 143, 152, 163, 166, 171, 173, 182, 187, 187, 199, 203, 204, 216, 230, 232, 247, 257, 258, 264, 267]}}, "density_of_states": {"bin_width_cm-1": 20, "percent_of_modes": [0, 0, 1, 1, 2, 5, 8, 9, 15, 15, 13, 11, 13, 5, 2]}, "mean_frequency_cm-1": 190, "mean_frequency_by_element_cm-1": {"Ti": 212, "Cr": 191, "Ga": 176}, "debye_temperature_of_the_mean_frequency_K": 365, "widest_gap_cm-1": 0, "zero_point_energy_meV_per_atom": 35.3, "vibrational_free_energy_meV_per_atom": {"50 K": 35, "100 K": 33, "200 K": 18, "298 K": -7, "600 K": -127, "1000 K": -346}, "vibrational_entropy_J_per_K_mol_atoms": {"50 K": 1.5, "100 K": 7.7, "200 K": 20.2, "298 K": 29.1, "600 K": 45.9, "1000 K": 58.5}, "isochoric_heat_capacity_J_per_K_mol_atoms": {"50 K": 4.4, "100 K": 14.0, "200 K": 21.2, "298 K": 23.2, "600 K": 24.5, "1000 K": 24.8}, "isochoric_specific_heat_at_298_K_J_per_g_K": 0.414, "mean_on_site_force_constant_N_per_m": {"Ti": 136, "Cr": 119, "Ga": 139}, "rms_displacement_along_one_axis_at_298_K_Å": {"Ti": 0.072, "Cr": 0.074, "Ga": 0.072}, "rms_displacement_along_one_axis_at_0_K_Å": {"Ti": 0.043, "Cr": 0.043, "Ga": 0.039}, "rms_displacement_by_axis_at_298_K_Å": {"Ti": {"c": 0.076, "perpendicular to c": 0.071}, "Cr": {"c": 0.075, "perpendicular to c": 0.074}, "Ga": {"c": 0.072, "perpendicular to c": 0.072}}}, "ground_state": {"method": "r²SCAN", "program": "dft", "energy_above_hull_meV_per_atom": 125, "magnetic_order": "ferrimagnetic", "kind_of_order_is_decided_in_this_method": false}, "notes_on_the_results": {"notes": ["The zone's boundary is listed only where a wave doubles the cell. The softest mode there has 47% of its kinetic energy on Cr, 37% on Ga and 17% on Ti, and moves the atoms mostly perpendicular to c. Ti moves furthest.", "The spectrum has no gap wider than 6 cm⁻¹.", "The remaining notes are on the crystal's structure and ground state.", "The magnetic order is undecided, since most of the net moment is that of Cr spins, alone or in chains or layers, on which the other spins' couplings largely cancel, and no order was obtained that differs only in that these alternate.", "In its magnetic order, a distortion strains the crystal by up to 0.5% and shifts atoms by up to 0.08 Å, which is averaged out in the structure that is given."]}, "run_times": {"this_property": ["r²SCAN single point, 114 runs (spin-polarised): from 32 s (8 atoms, 768 k-points) to 5.7 min (16 atoms, 384 k-points) on 16 vCPUs, summing to 4.0 h.", "phonopy, phonon spectrum and thermal properties from given force constants (8 atoms): 2 s on 4 vCPUs (AMD EPYC).", "phonopy, phonon density of states from given force constants (8 atoms): 2 s on 4 vCPUs (AMD EPYC).", "phonopy, phonon dispersion from given force constants (8 atoms): 2 s on 4 vCPUs (AMD EPYC).", "Together these used 65 vCPU-hours."]}}